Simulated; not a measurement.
{"formula": "TiPtP", "space_group": "P-62m", "property": "plasma frequency and Fermi velocity", "method": {"name": "r²SCAN", "program": "The DFT code and BoltzTraP2 26.3.1", "known_error": "In our tests on 28 metals, its plasma frequencies missed the measured ones by 13% in the median and were mostly too high, most of all in the magnets Fe and FeSn, at 1.7 and 2.6 times the measured."}, "notes": ["BoltzTraP2 interpolated the bands from 144 irreducible k-points. The sums over the Fermi surface are at 300 K, without spin–orbit coupling. The plasma frequency is Drude's, unscreened. All electrons are taken to have one mean free path λ, which isn't calculated. Correlations that make electrons heavier are left out.", "These are the figures of the magnetic order that is given, and can change much with that order."], "caution": "The crystal's structure or ground state is in some doubt; see the notes after the results.", "structure": {"cell": {"a": 6.312, "c": 3.795}, "sites": [["Ti", "3f", 0.3967, 0, 0], ["Pt", "3g", 0.7275, 0, 0.5], ["P", "1a", 0, 0, 0], ["P", "2d", "1/3", "2/3", 0.5]], "relaxed_in": "r²SCAN", "starting_structure": "a calculated one from the Alexandria database"}, "values": {"plasma_frequency_eV": 2.62, "rms_fermi_velocity_1e5_m_per_s": 2.37, "resistivity_times_mean_free_path_1e-16_ohm_m2": 19.1, "lowest_plasma_frequency_eV": 2.53, "highest_plasma_frequency_eV": 2.79, "resistivity_times_mean_free_path_along_best_axis_1e-16_ohm_m2": 16.6, "resistivity_times_mean_free_path_along_worst_axis_1e-16_ohm_m2": 20.6, "spin_polarisation_of_current_percent": -3}, "ground_state": {"method": "r²SCAN", "program": "dft", "energy_above_hull_meV_per_atom": 82, "magnetic_order": "ferromagnetic", "kind_of_order_is_decided_in_this_method": false}, "notes_on_the_results": {"notes": ["The plasma frequency is 2.53 eV in the ab plane and 2.79 along c, with a root mean square of 2.62.", "The resistivity times λ is 20.6 × 10⁻¹⁶ Ω m² in the ab plane and 16.6 along c, with a harmonic mean of 19.1.", "The mean plasma frequency is 1.82 eV for the majority spin and 1.89 eV for the minority spin, which add in squares. In these sums the two spins have 0.21 and 0.48 states per eV and atom, with root-mean-square velocities of 2.98 and 2.04 × 10⁵ m/s. With one relaxation time, the current's spin polarisation is 3%, in favour of the minority spin.", "The remaining notes are on the crystal's structure and ground state.", "The magnetic order is undecided, since the lowest states are too close to rank with confidence. DFT often gives a metal weak moments that the real one lacks, so this one's may not be real."]}, "run_times": {"this_property": ["r²SCAN single point with band energies, 3 runs (9 atoms, 832 k-points, spin-polarised): from 15 s (bands at 70 k-points) to 35 s (bands at 320 k-points) on 16 vCPUs (AMD EPYC), summing to 67 s.", "BoltzTraP2, band interpolation and Boltzmann transport, 2 runs (9 atoms, 10 bands): 4 s (70 irreducible k-points) and 5 s (144 irreducible k-points) on 4 vCPUs (AMD EPYC).", "Together these used 18 vCPU-minutes."]}}